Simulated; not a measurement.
{"material": "amorphous In₃₈Hf₂₉Zn₂₃Sn₁₀ oxide", "family": "amorphous oxide semiconductors", "design": {"base": "In", "second": "Zn", "second_percent": 23, "third": "Hf", "third_percent": 29, "fourth": "Sn", "fourth_percent": 10}, "nominal_atomic_percent": {"Hf": 11.24, "In": 14.73, "O": 61.24, "Sn": 3.88, "Zn": 8.91}, "method": "The learned potential PET-MAD-S 1.6 cooled 6 melts of about 100 atoms (starting temperature 3900 to 4500 K) at 87 to 280 K/ps, with its pressure corrected to DFT's, to 45% of their starting temperature, and then to 300 K in a few ps. r²SCAN+rVV10 then relaxed each glass's atoms and volume at 0 K. Springs kept the hot anions from pairing. So fast a quench leaves more disorder than a real glass has, and the composition may really crystallise or unmix. VASP then calculated the cells in r²SCAN+rVV10 at one k-point, without spin. A cell counts as relaxed if no force is over 0.15 eV/Å. A learned potential proposes how the ions follow a strain or a field, and directions in which it slides are pinned. That can leave one cell's modulus a fifth too high. The moduli are Voigt's averages, an upper bound. Neighbours are counted within 1.32 times the cation's usual distance to its three nearest anions, and their means are over the cations. The mean bond length averages each kind of bond's median. The formation energy is from the elements' crystals and molecules, whose runs had their own cutoff and k-meshes, with no correction. The electrons' responses are plain r²SCAN's. ε∞ is from our DFT code, by perturbation theory on a 3×3×3 mesh, with the cells as VASP had relaxed them. The ions' part of κ is VASP's, with Born charges from a finite field at one k-point. The spectrum is VASP's, of independent electrons on a 3×3×3 mesh, with the empty bands raised by HSE06's shift. Tauc's line is fitted where α is 30,000 to 200,000 per cm, and no gap is given where it ends well below the cells' lowest transitions. The index is at 633 nm, from our DFT code's ε∞, with that spectrum's dispersion.", "check_against_measurements": {"summary": "Against measurements on dense films and bulk glasses of oxides and oxynitrides, this method's mean error, and its root-mean-square error in a change, were: density 1% low and 5% (45 cases); Young's modulus 18% low and 21% (29 cases); index 1% high and 3% (34 cases); dielectric constant κ 3% low and 37% (76 cases); Tauc gap 13% low and 23% (31 cases, and 1 with no value). Over amorphous materials of all sorts, they were 1% high and 2% for 50 bond lengths, and 1% high and 13% for 53 coordination numbers. No formation energy or thermal conductivity was compared. Those cases had ε∞ from VASP's finite field at one k-point, so the index and κ with our DFT code's ε∞ haven't been compared with measurements.", "properties": {"density": {"bar": "met", "least_change_taken_as_resolved": "12%"}, "Young's modulus": {"bar": "missed, with an error in a change of 21% (23% among films), against a bar of 11% and 64% for predicting no change", "least_change_taken_as_resolved": "26%"}, "refractive index": {"bar": "missed, with an error in a change of 4.1% among films, against a bar of 3.5% and 19% for predicting no change", "least_change_taken_as_resolved": "7%"}, "dielectric constant κ": {"bar": "missed, with an error in a change of 37% (45% among films), against a bar of 15% and 90% for predicting no change", "least_change_taken_as_resolved": "57%"}, "mean bond length": {"bar": "missed, with an error in a change of 2.7% among films, against a bar of 2% and 22% for predicting no change", "least_change_taken_as_resolved": "4%"}, "mean coordination number": {"bar": "missed, with an error in a change of 13% (15% among films), against a bar of 10% and 69% for predicting no change", "least_change_taken_as_resolved": "17%"}}}, "density_g_per_cm3": {"mean": 7.396, "standard_error": 0.055, "cells": 6}, "youngs_modulus_gpa": {"mean": 109.257, "standard_error": 4.372, "cells": 6}, "refractive_index": {"mean": 2.097, "standard_error": 0.008, "cells": 4}, "static_dielectric_constant": {"mean": 17.35, "standard_error": 1.107, "cells": 4}, "mean_coordination": {"mean": 5.498, "standard_error": 0.052, "cells": 6}, "mean_bond_length_angstrom": {"mean": 2.097, "standard_error": 0.003, "cells": 6}, "formation_energy_ev_per_atom": {"mean": -2.364, "standard_error": 0.011, "cells": 6}, "reuss_lower_bound_on_youngs_modulus_gpa": 96.028, "neighbours": {"Hf": {"O": {"number": 6.179, "median_distance_angstrom": 2.096}}, "In": {"O": {"number": 5.602, "median_distance_angstrom": 2.153}}, "O": {"Hf": {"number": 1.125, "median_distance_angstrom": 2.096}, "In": {"number": 1.34, "median_distance_angstrom": 2.153}, "Sn": {"number": 0.37, "median_distance_angstrom": 2.058}, "Zn": {"number": 0.647, "median_distance_angstrom": 2.004}}, "Sn": {"O": {"number": 5.667, "median_distance_angstrom": 2.058}}, "Zn": {"O": {"number": 4.407, "median_distance_angstrom": 2.004}}}, "notes_on_the_results": {"remarks": ["1 of the 6 melts showed Bragg peaks at first, and ended amorphous only when cooled again, faster.", "HSE06's highest filled and lowest empty levels at Γ, which may be a defect's, lie 2.87, 2.89, 3.14, 3.17 eV apart in the cells. It puts the six levels on each side of the gap 1.14 eV further apart, on average, than r²SCAN does.", "No Tauc gap is given, since the fitted line ends below the cells' lowest transitions.", "The cells' own indices are 2.079, 2.118, 2.099, 2.093, and those cells' mean density is 7.335 g/cm³."]}, "run_times": ["r²SCAN response to a field in our DFT code, 4 runs (98 to 103 atoms): 35 to 37 s each on one H100."]}